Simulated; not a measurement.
{"formula": "Ca4Zn3Ga", "space_group": "R-3m", "property": "Bader charges", "method": {"name": "r²SCAN, with Bader's analysis of the density", "program": "our DFT code", "known_error": "In our tests on over 100 crystals, our DFT code's and VASP's mean charges of an element differed by 0.01 e in the median, and by about 0.3 e at most, in perchlorates, where our DFT code's match a calculation with all the electrons."}, "notes": ["Sites are numbered by element in the order of the structure's list, and are given only where an element's atoms differ by 0.05 e or more.", "A Bader charge is not an oxidation state: in a salt it's usually smaller, and in an alloy it also counts how the atoms share the space.", "Our own script averages the atoms' charges, and gives any maximum of the density on a bond between two like atoms of a non-metal or metalloid to those atoms.", "Electrons between the atoms, as in an electride, count as an atom's unless the density has a maximum there."], "structure": {"cell": {"a": 5.16, "c": 25.363}, "sites": [["Ca", "6c", 0, 0, 0.1255], ["Ca", "6c", 0, 0, 0.3755], ["Zn", "3a", 0, 0, 0], ["Zn", "6c", 0, 0, 0.2508], ["Ga", "3b", 0, 0, 0.5]], "relaxed_in": "r²SCAN", "starting_structure": "a calculated one from the Alexandria database"}, "values": {"mean_charges_e": {"Ca": 1.3, "Zn": -1.21, "Ga": -1.56}, "charges_of_unlike_sites_e": {"Zn1": -1.28, "Zn2": -1.17}, "mean_basin_volumes_Å3": {"Ca": 15.3, "Zn": 32.5, "Ga": 36.3}}, "ground_state": {"method": "r²SCAN", "program": "our DFT code", "energy_above_hull_meV_per_atom": 39, "magnetic_order": "none"}, "run_times": {"this_property": ["Our DFT code, r²SCAN single point with Bader charges (8 atoms, 500 k-points): 17 s on 4 vCPUs (AMD EPYC)."]}}